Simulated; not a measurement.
{"material": "amorphous SiO₂", "defect": "Ir in place of Si", "method": "These results are calculated by density functional theory, in the hybrid HSE06 unless a key names another functional. The film is modelled by 6 periodic cells, with no surface, which were chosen from 12 for a low energy, a wide gap and few dangling bonds. First the learned potential PET-MAD-S 1.6 quenched them from the melt at about 80 K/ps, with springs to keep hot anions from pairing. r²SCAN then aged each by keeping whichever of over 100 local disturbances lowered it, and r²SCAN+rVV10 relaxed it to zero stress. Plain r²SCAN then relaxed its atoms once more. Each site is a random Si atom of a cell. The film only relaxes about the defect, and isn't melted or annealed with it, so an impurity that was there during growth may be bonded otherwise. Our plane-wave PAW DFT code relaxed each charge at fixed volume and spin, first in r²SCAN (500 eV) from distorted starts and from the neighbouring charges' structures, and then in HSE06 (450 eV) from the best of those, at the k-point (¼, ¼, ¼), with Γ too for the band edges. Spin–orbit coupling and zero-point motion are left out. Charged cells have Kumagai and Oba's correction, and vertical levels that of Gake et al., both in our own code, with the film's dielectric constants from perturbation theory in r²SCAN, at Γ in one to three of its cells.", "known_error": "In our tests, mostly on vacancies, H and main-group guests in oxides and nitrides, a site's thermodynamic level in HSE06 moved by 0.05 eV in VASP at the same structures (root mean square), by 0.2 in a cell four times as large, and by 0.2 with 60% more starts, which moved a mean of six sites by 0.1. Most hardly moved, and a few by 1 eV or more. Those starts moved HSE06's vertical levels by 0.4 eV, and formation energies in both HSE06 and r²SCAN by 0.2, apart from two sites in Si₃N₄. Where we compared them, HSE06's gaps of such cells lay from about 1.5 eV under measured ones (SiO₂ and AlN) to about 1 over (Nb₂O₅), so whether a level near an edge is in a real film's gap isn't settled.", "check_against_measurements": "In HSE06, eleven vertical levels in amorphous oxides were 0.9 eV from measured absorption, photoemission and detrapping energies (root mean square), which misses our bar of 0.6, though an absorption also has the attraction that these leave out. The error in a change was 1.2 eV, against 2.1 for predicting none. HSE06's thermodynamic levels in two silicate glasses failed against redox potentials in melts: under 80% of pairs were in order, and changes were worse than predicting none. A melt compensates each charge and these cells don't, and the errors follow the defect's charge, by about 1 eV for each unit.", "warnings": ["Some of these results are doubtful; see the notes after them."], "definitions": "A level is the Fermi level at which two relaxed charges are equal in energy, whatever barrier lies between them. A vertical level keeps the atoms of its first charge, and has no attraction between electron and hole. Each method's edges are its own highest filled and lowest empty levels of the same cell with nothing added. They can be tail states, and they and the film's own traps can lie on the miscoordinated atoms that a fast quench leaves. U is the level at which a charge gains an electron less that at which it loses one. It is given only at sites where every carrier is on or beside the defect, and the spin on the Ir changes in both steps with no bond between anions made or broken, so its mean needn't be the difference of the mean levels. A carrier counts as spread if under about half of it lies in a sphere of 15 atoms' volume. So small a cell can't hold a shallow, hydrogen-like state. A state with no unpaired electron is spin-restricted. Each method has its own state of each charge, which is the lowest that it found, except that one with a spread carrier has to be 0.7 eV lower to count, and one with a carrier trapped elsewhere 0.5 eV. Charges that weren't tried can be lower, as the film itself can trap further carriers. A bond is any contact within 0.45 Å of the covalent radii's sum that no third atom bridges at over 80°. Formation energies have the Fermi level at the method's own valence edge, and exchange atoms with fcc Ir and Si. They leave out what the glass itself gained, where undoing the defect shows a gain. If the Ir held all the change, its formal valence would be the charge plus 4. An atom's spin or share is that in its Voronoi cell.", "charges_tried": ["+1", "0", "−1", "−2"], "charges_left_out_as_too_large_for_the_cell": ["−3"], "site": "4 of 6", "place_angstrom": [10.43, 6.55, 10.97], "bonds_of_the_Si_that_was_there_in_r2scan": "O at 1.60, O at 1.61, O at 1.62, O at 1.63 Å", "the_host_cells_atoms_by_number_of_bonds_in_r2scan": {"O": {"2": 72}, "Si": {"4": 36}}, "structure_before_relaxing_made_from_the_r2scan_host": {"lattice_angstrom": [[11.41, 0.223, 0.147], [0.223, 12.046, -0.093], [0.147, -0.094, 12.041]], "positions_angstrom": {"O1": [6.45, 6.72, 9.76], "O2": [2.23, 5.91, 9.3], "O3": [4.02, 2.93, 5.45], "O4": [10.4, 8.56, 7.47], "O5": [5.74, 7.65, 3.22], "O6": [7.11, 5.96, 4.76], "O7": [0.32, 7.21, 5.34], "O8": [8.82, 6.35, 10.98], "O9": [1.37, 2.46, 5.57], "O10": [2.19, 7.84, 0.59], "O11": [10.82, 7.59, 9.81], "O12": [8.54, 3.82, 3.38], "O13": [9.56, 9.75, 0.67], "O14": [0.62, 6.13, 2.06], "O15": [2.11, 3.49, 10.1], "O16": [2.99, 0.72, 0.73], "O17": [9.32, 1.79, 11.4], "O18": [7.53, 3.39, 10.34], "O19": [2.1, 5.39, -0.1], "O20": [8.38, 8.29, 9.2], "O21": [4.98, 0.57, 4.84], "O22": [0.73, 9.84, 1.33], "O23": [10.17, 10.09, 9.67], "O24": [11.16, 5.97, 7.54], "O25": [3.62, 11.52, 2.97], "O26": [10.0, 3.88, 6.52], "O27": [7.49, 8.54, 4.92], "O28": [10.43, 8.42, 2.69], "O29": [8.2, 3.86, 0.78], "O30": [3.13, 5.92, 2.19], "O31": [2.86, -0.24, 10.22], "O32": [2.95, 11.1, 7.57], "O33": [11.42, 5.29, 10.76], "O34": [10.65, 7.32, 0.34], "O35": [8.27, 2.16, 5.46], "O36": [7.47, 8.48, 11.68], "O37": [3.11, 10.21, 0.08], "O38": [9.35, 5.94, 2.15], "O39": [6.85, 1.59, 12.06], "O40": [8.44, 2.44, 8.03], "O41": [0.8, 11.22, 8.96], "O42": [5.89, 10.27, 3.75], "O43": [2.76, 7.3, 4.4], "O44": [5.35, 11.64, 11.32], "O45": [9.19, 6.81, 5.99], "O46": [11.1, 11.71, 11.49], "O47": [2.26, 4.69, 4.49], "O48": [6.73, 4.58, 8.16], "O49": [2.59, 4.38, 7.09], "O50": [1.54, 11.88, 5.49], "O51": [7.61, 9.15, 2.22], "O52": [5.39, 0.44, 1.81], "O53": [3.8, 2.08, 2.99], "O54": [6.28, 2.6, 3.87], "O55": [11.81, 1.99, 10.95], "O56": [10.29, 11.2, 2.79], "O57": [11.46, 3.49, 8.66], "O58": [3.84, 10.42, 5.31], "O59": [6.74, 5.4, 2.25], "O60": [1.11, 9.35, 10.81], "O61": [11.14, 1.33, 4.03], "O62": [2.44, 7.03, 6.97], "O63": [10.72, 1.42, 1.46], "O64": [1.68, 9.3, 5.96], "O65": [4.7, 5.42, 4.09], "O66": [1.8, 1.4, 8.53], "O67": [9.22, 4.8, 8.84], "O68": [4.54, 5.96, 8.07], "O69": [8.6, 1.27, 3.06], "O70": [7.46, 11.13, 0.4], "O71": [6.77, 7.05, 7.12], "O72": [10.57, 1.37, 6.57], "Si73": [7.89, 2.45, 3.93], "Si74": [8.23, 4.77, 2.11], "Si75": [3.82, 0.72, 2.11], "Si76": [6.12, 0.23, 0.39], "Si77": [1.97, 6.35, 1.17], "Si78": [8.0, 2.65, 11.69], "Si79": [2.95, 5.78, 7.85], "Si80": [3.76, 11.54, 11.54], "Si81": [0.41, 1.15, 5.37], "Si82": [2.25, 11.88, 8.77], "Si83": [7.95, 3.77, 8.85], "Si84": [1.83, 7.72, 5.65], "Si85": [2.46, 10.69, 6.08], "Si86": [10.61, 7.2, 6.61], "Si87": [1.05, 2.46, 9.49], "Si88": [10.56, 6.99, 1.92], "Si89": [4.66, 11.19, 4.19], "Si90": [10.52, 4.55, 7.9], "Si91": [2.54, 3.59, 5.66], "Si92": [7.95, 9.63, 0.71], "Si93": [9.93, 8.66, 9.0], "Si94": [10.15, 0.79, 2.86], "Si95": [11.5, 10.68, 10.33], "Si96": [10.6, 9.87, 1.92], "Si97": [6.05, 6.09, 3.54], "Si98": [10.74, 1.23, 11.89], "Si99": [1.75, 9.32, 0.18], "Si100": [3.17, 5.84, 3.8], "Si101": [6.7, 8.92, 3.54], "Si102": [7.73, 7.46, 10.43], "Si103": [1.66, 4.98, 10.49], "Si104": [4.8, 2.09, 4.31], "Si105": [9.32, 2.41, 6.65], "Si106": [7.63, 7.13, 5.74], "Si107": [6.13, 6.09, 8.27], "Ir108": [10.43, 6.55, 10.97]}}, "gap_in_hse06_ev": 7.47, "gap_in_r2scan_ev": 6.37, "levels": [{"charges": "+1/0", "above_valence_edge_in_hse06_ev": 2.06, "below_conduction_edge_in_hse06_ev": 5.41, "above_valence_edge_in_r2scan_ev": 1.44}, {"charges": "0/−1", "above_valence_edge_in_hse06_ev": 4.38, "below_conduction_edge_in_hse06_ev": 3.09, "above_valence_edge_in_r2scan_ev": 3.7}, {"charges": "−1/−2", "above_valence_edge_in_hse06_ev": 5.69, "below_conduction_edge_in_hse06_ev": 1.79, "above_valence_edge_in_r2scan_ev": 4.55}], "vertical_levels": [{"from_charge": "+1", "to_charge": "0", "above_valence_edge_in_hse06_ev": 3.03, "below_conduction_edge_in_hse06_ev": 4.44}, {"from_charge": "0", "to_charge": "+1", "above_valence_edge_in_hse06_ev": 1.1, "below_conduction_edge_in_hse06_ev": 6.37}, {"from_charge": "0", "to_charge": "−1", "above_valence_edge_in_hse06_ev": 5.34, "below_conduction_edge_in_hse06_ev": 2.13}, {"from_charge": "−1", "to_charge": "0", "above_valence_edge_in_hse06_ev": 3.45, "below_conduction_edge_in_hse06_ev": 4.03}, {"from_charge": "−1", "to_charge": "−2", "above_valence_edge_in_hse06_ev": 8.28, "below_conduction_edge_in_hse06_ev": -0.8, "notes_on_hse06": ["Here it lies within the conduction band."]}, {"from_charge": "−2", "to_charge": "−1", "above_valence_edge_in_hse06_ev": 3.31, "below_conduction_edge_in_hse06_ev": 4.16}], "u_by_charge_in_hse06_ev": {"0": 2.32, "−1": 1.3}, "states_in_hse06": [{"charge": "+1", "unpaired_electrons": 2, "carriers": "on or beside the defect", "lowest_of_the_charges_tried_at_fermi_levels": "below 2.06 eV", "formation_energy_in_r2scan_ev": 7.52, "correction_included_in_hse06_ev": 0.55, "bonds_of_the_added_Ir": "O at 1.84, O at 1.85, O at 1.86, O at 1.87, O at 2.15 Å", "atoms_with_most_spin": [{"atom": "Ir108", "spin": 1.12}, {"atom": "O33", "spin": 0.29, "from_the_added_atom_angstrom": 1.9, "bonds": "Si at 1.67, Ir at 1.86 Å"}, {"atom": "O8", "spin": 0.28, "from_the_added_atom_angstrom": 1.8, "bonds": "Si at 1.65, Ir at 1.84 Å"}, {"atom": "O34", "spin": 0.12, "from_the_added_atom_angstrom": 1.9, "bonds": "Si at 1.64, Ir at 1.87 Å"}], "other_minima": [{"uncorrected_energy_over_this_in_hse06_ev": 0.32, "unpaired_electrons": 0}, {"uncorrected_energy_over_this_in_hse06_ev": 0.85, "unpaired_electrons": 4}], "unpaired_electrons_tried_in_either_method": [0, 2, 4], "starts": {"HSE06": 3, "r²SCAN": 11}, "largest_force_ev_per_angstrom": 0.019, "relaxed_positions_of_atoms_that_moved_over_0.15_angstrom": {"O1": [6.1, 7.15, 9.62], "O8": [8.2, 6.4, 10.9], "O11": [10.58, 7.3, 9.79], "O14": [0.58, 6.07, 1.73], "O15": [2.29, 3.38, 10.14], "O19": [2.4, 5.38, -0.14], "O23": [10.22, 9.95, 9.79], "O26": [9.95, 3.97, 6.66], "O28": [10.5, 8.38, 2.56], "O29": [8.39, 4.0, 0.69], "O33": [11.66, 5.13, 10.9], "O34": [10.25, 7.23, 0.22], "O36": [7.34, 8.75, 11.62], "O39": [6.86, 1.73, 12.21], "O40": [8.42, 2.59, 8.1], "O48": [6.96, 4.93, 8.31], "O57": [11.61, 3.52, 8.7], "O67": [9.45, 4.77, 9.16], "O68": [4.56, 5.86, 7.91], "O69": [8.58, 1.16, 3.18], "O70": [7.54, 11.31, 0.43], "O71": [6.7, 7.2, 7.01], "Si83": [7.99, 3.9, 8.96], "Si90": [10.65, 4.56, 7.98], "Si92": [7.96, 9.78, 0.7], "Si102": [7.4, 7.74, 10.37], "Si103": [1.9, 4.89, 10.51], "Si107": [6.07, 6.29, 8.2], "Ir108": [9.99, 5.94, 10.88]}}, {"charge": "0", "unpaired_electrons": 1, "carriers": "on or beside the defect", "lowest_of_the_charges_tried_at_fermi_levels": "above 2.06 eV and below 4.38 eV", "formation_energy_in_r2scan_ev": 8.96, "bonds_of_the_added_Ir": "O at 1.88, O at 1.91, O at 1.91, O at 1.93, O at 2.16 Å", "atoms_with_most_spin": [{"atom": "Ir108", "spin": 0.63}, {"atom": "O8", "spin": 0.12, "from_the_added_atom_angstrom": 1.9, "bonds": "Si at 1.61, Ir at 1.91 Å"}, {"atom": "O33", "spin": 0.12, "from_the_added_atom_angstrom": 1.9, "bonds": "Si at 1.61, Ir at 1.93 Å"}, {"atom": "O34", "spin": 0.1, "from_the_added_atom_angstrom": 1.9, "bonds": "Si at 1.61, Ir at 1.88 Å"}], "other_minima": [{"uncorrected_energy_over_this_in_hse06_ev": 0.62, "unpaired_electrons": 3}], "unpaired_electrons_tried_in_either_method": [1, 3, 5], "starts": {"HSE06": 2, "r²SCAN": 12}, "largest_force_ev_per_angstrom": 0.022, "relaxed_positions_of_atoms_that_moved_over_0.15_angstrom": {"O1": [6.08, 7.21, 9.57], "O2": [2.37, 5.86, 9.26], "O8": [8.06, 6.34, 10.97], "O11": [10.7, 7.25, 9.82], "O14": [0.58, 6.09, 1.73], "O15": [2.29, 3.42, 10.1], "O19": [2.41, 5.41, -0.18], "O23": [10.23, 9.9, 9.79], "O26": [9.93, 3.97, 6.68], "O29": [8.38, 4.0, 0.7], "O33": [11.67, 5.11, 10.88], "O34": [10.16, 7.21, 0.26], "O36": [7.35, 8.79, 11.57], "O38": [9.39, 5.89, 2.36], "O39": [6.86, 1.74, 12.22], "O40": [8.37, 2.59, 8.1], "O48": [6.94, 4.94, 8.31], "O67": [9.42, 4.76, 9.16], "O68": [4.58, 5.88, 7.83], "O69": [8.57, 1.15, 3.19], "O70": [7.55, 11.32, 0.43], "O71": [6.71, 7.22, 6.99], "Si83": [7.97, 3.91, 8.97], "Si92": [7.95, 9.77, 0.66], "Si93": [9.93, 8.48, 9.12], "Si102": [7.42, 7.69, 10.36], "Si103": [1.85, 4.94, 10.48], "Si107": [6.07, 6.33, 8.19], "Ir108": [9.92, 5.9, 10.92]}}, {"charge": "−1", "unpaired_electrons": 0, "carriers": "on or beside the defect", "lowest_of_the_charges_tried_at_fermi_levels": "above 4.38 eV and below 5.69 eV", "formation_energy_in_r2scan_ev": 12.66, "correction_included_in_hse06_ev": 0.29, "bonds_of_the_added_Ir": "O at 1.93, O at 1.95, O at 1.99, O at 2.01, O at 2.16 Å", "other_minima": [{"uncorrected_energy_over_this_in_hse06_ev": 0.5, "unpaired_electrons": 2}], "unpaired_electrons_tried_in_either_method": [0, 2, 4], "starts": {"HSE06": 2, "r²SCAN": 16}, "largest_force_ev_per_angstrom": 0.018, "relaxed_positions_of_atoms_that_moved_over_0.15_angstrom": {"O1": [6.06, 7.24, 9.55], "O2": [2.49, 5.83, 9.32], "O8": [7.96, 6.28, 11.02], "O11": [10.75, 7.23, 9.8], "O14": [0.56, 6.08, 1.7], "O15": [2.35, 3.4, 10.12], "O19": [2.49, 5.38, -0.13], "O23": [10.23, 9.88, 9.78], "O26": [9.95, 3.95, 6.66], "O27": [7.57, 8.57, 4.78], "O29": [8.36, 3.96, 0.71], "O33": [11.75, 5.1, 10.88], "O34": [10.07, 7.27, 0.26], "O36": [7.34, 8.8, 11.56], "O38": [9.4, 5.88, 2.36], "O39": [6.84, 1.73, 12.2], "O40": [8.35, 2.59, 8.06], "O48": [6.92, 4.94, 8.3], "O67": [9.41, 4.73, 9.11], "O68": [4.61, 5.92, 7.76], "O69": [8.58, 1.14, 3.18], "O70": [7.54, 11.32, 0.42], "O71": [6.76, 7.23, 6.99], "Si83": [7.97, 3.92, 8.95], "Si88": [10.48, 6.94, 1.75], "Si90": [10.63, 4.56, 8.01], "Si92": [7.96, 9.77, 0.64], "Si93": [9.95, 8.43, 9.14], "Si102": [7.42, 7.63, 10.4], "Si103": [1.89, 4.92, 10.53], "Si107": [6.09, 6.35, 8.18], "Ir108": [9.89, 5.87, 10.88]}}, {"charge": "−2", "unpaired_electrons": 1, "carriers": "on or beside the defect", "lowest_of_the_charges_tried_at_fermi_levels": "above 5.69 eV", "formation_energy_in_r2scan_ev": 17.21, "correction_included_in_hse06_ev": 1.16, "bonds_of_the_added_Ir": "O at 1.91, O at 1.93, O at 1.95, O at 2.16, Si at 2.27 Å", "atoms_with_most_spin": [{"atom": "Ir108", "spin": 0.64}, {"atom": "O8", "spin": 0.18, "from_the_added_atom_angstrom": 1.9, "bonds": "Si at 1.67, Ir at 1.91 Å"}, {"atom": "O11", "spin": 0.1, "from_the_added_atom_angstrom": 1.9, "bonds": "Si at 1.59, Ir at 1.95 Å"}], "unpaired_electrons_tried_in_either_method": [1, 3], "starts": {"HSE06": 1, "r²SCAN": 19}, "largest_force_ev_per_angstrom": 0.018, "relaxed_positions_of_atoms_that_moved_over_0.15_angstrom": {"O2": [2.57, 5.93, 9.25], "O4": [10.06, 8.42, 7.45], "O6": [6.91, 5.87, 4.79], "O8": [8.86, 4.95, 12.34], "O10": [1.86, 7.83, 0.51], "O11": [10.34, 7.46, 9.85], "O12": [8.56, 3.89, 3.15], "O13": [9.44, 10.04, 0.78], "O14": [0.12, 6.1, 1.62], "O15": [2.29, 3.45, 10.01], "O17": [9.51, 2.22, 11.51], "O18": [7.37, 3.3, 10.44], "O19": [1.84, 5.39, -0.28], "O20": [8.07, 8.57, 9.29], "O22": [0.63, 9.98, 1.31], "O23": [10.12, 10.09, 9.49], "O24": [11.21, 6.04, 7.74], "O25": [4.03, 11.5, 2.73], "O26": [10.07, 4.11, 7.08], "O27": [7.59, 8.39, 4.96], "O29": [7.41, 3.25, 1.09], "O30": [2.66, 5.88, 2.1], "O31": [2.87, -0.52, 10.2], "O33": [11.59, 5.18, 10.01], "O34": [9.63, 7.55, 0.38], "O35": [8.41, 2.71, 5.52], "O36": [7.31, 8.49, 11.78], "O38": [8.97, 6.14, 2.5], "O39": [7.26, 1.01, 11.53], "O42": [6.05, 10.24, 3.93], "O43": [2.6, 7.28, 4.31], "O44": [5.32, 11.43, 11.32], "O45": [9.23, 6.53, 5.89], "O46": [10.85, 11.85, 11.26], "O48": [6.88, 4.64, 8.26], "O51": [7.7, 8.95, 2.35], "O52": [5.47, 0.95, 1.46], "O55": [12.05, 1.92, 11.14], "O56": [10.31, 11.23, 2.98], "O57": [11.45, 3.14, 8.79], "O58": [3.75, 10.54, 5.13], "O59": [6.57, 5.42, 2.15], "O60": [0.95, 9.46, 10.8], "O65": [4.52, 5.45, 3.84], "O66": [2.01, 1.3, 8.65], "O67": [9.26, 4.79, 9.38], "O68": [4.7, 5.95, 7.81], "O69": [8.67, 1.31, 3.33], "O70": [7.11, 10.92, 0.83], "O71": [6.97, 7.02, 7.16], "O72": [10.52, 1.54, 6.52], "Si73": [7.98, 2.66, 3.96], "Si74": [8.07, 4.77, 1.81], "Si75": [3.96, 0.83, 1.97], "Si76": [6.15, 0.11, 0.27], "Si77": [1.58, 6.32, 1.0], "Si78": [7.92, 2.49, 11.74], "Si79": [3.1, 5.83, 7.74], "Si83": [7.98, 3.76, 9.04], "Si86": [10.53, 7.05, 6.69], "Si87": [1.2, 2.34, 9.6], "Si88": [10.08, 7.07, 1.87], "Si90": [10.78, 4.65, 8.55], "Si92": [7.9, 9.52, 0.85], "Si93": [9.66, 8.63, 9.0], "Si95": [11.37, 10.75, 10.22], "Si99": [1.57, 9.36, 0.16], "Si100": [2.98, 5.83, 3.67], "Si103": [1.73, 4.96, 10.23], "Si105": [9.39, 2.7, 6.79], "Si106": [7.69, 6.94, 5.7], "Ir108": [9.4, 6.21, 11.0]}}], "notes_on_the_results": {"warnings": ["HSE06 often shares a hole between two O in silica, as at five of our six sites of Al there, where spin resonance finds it on one."]}}